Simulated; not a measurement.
{"formula": "Sc3Cu8Ag", "space_group": "P3m1", "property": "optical response and colour of a metal", "method": {"name": "r²SCAN", "program": "dft", "known_error": "In our tests on 21 metals, its reflectance near 633 nm missed the measured one by 4 percentage points in the median, but by 19 to 28 in copper, TiN and AuAl₂, and in an earlier test by 38 in VN."}, "notes": ["The spectrum is that of independent particles, without local fields or spin–orbit coupling. The free electrons' damping isn't calculated, but taken as 0.1 eV. The transitions between bands are smeared by 0.1 eV, and their lifetimes, which would smooth peaks and dips, are left out.", "A reflectance is a flat surface's at normal incidence, and the colour is that of its mirror reflection in daylight. They and ε are means over polarisations. The film is free-standing and has that mean ε, and the sunlight is AM1.5G. The sphere is far smaller than the wavelength, and a value for a range is a mean over photon energy.", "r²SCAN puts the filled d bands of Cu too high, so any transitions from them begin too low, in a true metal by some tenths of an eV.", "The lowest plasmon is taken as the first energy at which ε₁ rises through zero with an ε₂ under 2, or under 5 if that zero is sharp. The strongest peak of energy loss can lie far higher. Over 8 eV ε₁ often grazes zero, so the plasmon can be many eV wide, and another zero could have counted. Its energy hasn't been tested against measurement."], "values": {"unscreened_plasma_energy_of_free_electrons_eV": 3.32, "least_unscreened_plasma_energy_over_polarisations_eV": 2.69, "polarisation_of_plasmon_and_onset": "across c", "lowest_plasmon_eV": 11.04, "interband_onset_eV": null, "reflectance_percent": {"450 nm": 51, "550 nm": 55, "633 nm": 57, "650 nm": 58}, "permittivity_at_633_nm": {"ε1": -5.2, "ε2": 15}, "interband_ε2": {"0.5 eV": 112, "0.75 eV": 66, "1 eV": 38, "1.25 eV": 25, "1.5 eV": 19, "2 eV": 15, "3 eV": 11, "5 eV": 6.0}, "plasmonic_quality_−ε1/ε2_at_633_nm": 0.35, "colour_CIELAB": {"L*": 79, "a*": 2, "b*": 4, "C*": 5}, "sunlight_absorbed_by_an_opaque_piece_percent": 36, "daylight_through_a_10_nm_film_percent": 31, "width_of_hyperbolic_range_eV": 0.0, "absorption_of_a_small_sphere_in_water_um2_per_um3": {"400 to 700 nm": 20, "700 to 1350 nm": 5.3}, "mean_interband_ε2_from_800_to_2500_nm": 47}, "structure": {"cell": {"a": 4.948, "c": 8.105}, "sites": [["Sc", "1a", 0, 0, 0], ["Sc", "1a", 0, 0, 0.3894], ["Sc", "1b", "1/3", "2/3", 0.543], ["Cu", "1c", "2/3", "1/3", 0.4528], ["Cu", "1c", "2/3", "1/3", 0.956], ["Cu", "3d", 0.4975, 0.5025, 0.2074], ["Cu", "3d", 0.8339, 0.1661, 0.7057], ["Ag", "1b", "1/3", "2/3", 0.9021]], "relaxed_in": "r²SCAN", "starting_structure": "a calculated one from the Alexandria database"}, "ground_state": {"method": "r²SCAN", "program": "dft", "energy_above_hull_meV_per_atom": 9, "magnetic_order": "none"}, "notes_on_the_results": {"notes": ["The free electrons' plasma energy is 3.32 eV (3.6 across c and 2.7 along c). The plasmon is given for light polarised across c, where the crystal conducts best. With the transitions between bands, the lowest plasmon lies at 11.04 eV, where that polarisation's ε₁ rises through zero and ε₂, with the free electrons' part, is 1.5.", "For light polarised across c, the ε₂ of the transitions between bands is already over 1 at 0.3 eV, the lowest energy that is looked at, so no onset is given. A clear window, in which it stays under 1 just above the plasmon, is looked for only where the plasmon lies under 5 eV.", "The absorption of a small sphere of it in water has no strong, clear peak between 0.5 and 5 eV, but rises to 81 μm² per μm³ by 5 eV. The sphere's plasmon needs ε₁ near −3.5 and a small ε₂."]}, "run_times": {"this_property": ["r²SCAN single point with independent-particle optics (12 atoms, 450 k-points, 174 bands, k·p interpolation between the k-points): 3.5 min on 4 vCPUs (AMD EPYC)."]}}